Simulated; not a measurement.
{"formula": "NbRu2Ir", "space_group": "P4/mmm", "property": "optical response and colour of a metal", "method": {"name": "r²SCAN", "program": "dft", "known_error": "In our tests on 21 metals, its reflectance near 633 nm missed the measured one by 4 percentage points in the median, but by 19 to 28 in copper, TiN and AuAl₂, and in an earlier test by 38 in VN."}, "notes": ["The spectrum is that of independent particles, without local fields or spin–orbit coupling. The free electrons' damping isn't calculated, but taken as 0.1 eV. The transitions between bands are smeared by 0.1 eV, and their lifetimes, which would smooth peaks and dips, are left out.", "A reflectance is a flat surface's at normal incidence, and the colour is that of its mirror reflection in daylight. They and ε are means over polarisations. The film is free-standing and has that mean ε, and the sunlight is AM1.5G. The sphere is far smaller than the wavelength, and a value for a range is a mean over photon energy. The dip is the lowest clear local minimum from 390 to 750 nm, and its place is only rough.", "The lowest plasmon is taken as the first energy at which ε₁ rises through zero with an ε₂ under 2, or under 5 if that zero is sharp. The strongest peak of energy loss can lie far higher. Over 8 eV ε₁ often grazes zero, so the plasmon can be many eV wide, and another zero could have counted. Its energy hasn't been tested against measurement."], "values": {"unscreened_plasma_energy_of_free_electrons_eV": 7.32, "least_unscreened_plasma_energy_over_polarisations_eV": 7.26, "polarisation_of_plasmon_and_onset": "none, as they are those of the mean ε", "lowest_plasmon_eV": 10.09, "interband_onset_eV": null, "reflectance_percent": {"450 nm": 68, "550 nm": 60, "633 nm": 58, "650 nm": 59}, "permittivity_at_633_nm": {"ε1": 6.7, "ε2": 32}, "dip_in_reflectance": {"wavelength_nm": 740, "reflectance_percent": 57}, "interband_ε2": {"0.5 eV": 69, "0.75 eV": 51, "1 eV": 42, "1.25 eV": 32, "1.5 eV": 26, "2 eV": 32, "3 eV": 31, "5 eV": 12}, "colour_CIELAB": {"L*": 82, "a*": 0, "b*": -6, "C*": 6}, "sunlight_absorbed_by_an_opaque_piece_percent": 32, "daylight_through_a_10_nm_film_percent": 11, "width_of_hyperbolic_range_eV": 0.0, "absorption_of_a_small_sphere_in_water_um2_per_um3": {"400 to 700 nm": 6.6, "700 to 1350 nm": 4.0}, "mean_interband_ε2_from_800_to_2500_nm": 42}, "structure": {"cell": {"a": 3.881, "c": 3.878}, "sites": [["Nb", "1a", 0, 0, 0], ["Ru", "2e", 0, 0.5, 0.5], ["Ir", "1c", 0.5, 0.5, 0]], "relaxed_in": "r²SCAN", "starting_structure": "a calculated one from the Open Quantum Materials Database"}, "ground_state": {"method": "r²SCAN", "program": "dft", "energy_above_hull_meV_per_atom": 7, "magnetic_order": "none"}, "notes_on_the_results": {"notes": ["The free electrons' plasma energy is 7.32 eV (7.3 across c and 7.5 along c). The mean ε₁ first rises through zero at 1.60 eV, but with an ε₂ of 27 that is too damped to count as a plasmon. The lowest zero that is sharp, or has little loss, is the plasmon at 10.09 eV.", "Up to 8 eV, the mean ε₂ of the transitions between bands has a local peak of 45 at 2.5 eV. It is already over 1 at 0.3 eV, the lowest energy that is looked at, so no onset is given. A clear window, in which it stays under 1 just above the plasmon, is looked for only where the plasmon lies under 5 eV.", "At 633 nm, depending on the polarisation, it reflects 57% across c and 61% along c, a contrast of 3 points by the unrounded values.", "Between 0.5 and 5 eV, a small sphere of it in water absorbs with its most prominent peak at 1.57 eV, where its cross-section for each volume is 6.4 μm² per μm³ and ε is −2.2 + 24i for the polarisation that absorbs most. By 5 eV that cross-section has risen further, to 31. The sphere's plasmon needs ε₁ near −3.5 and a small ε₂.", "From 2.46 eV to 2.56 eV, ε₁ is negative for one polarisation and positive for another, and that is the widest of several such stretches. But to count as hyperbolic it has to be larger in size than ε₂ in both, and no such range is 0.05 eV wide. Within that stretch it comes nearest at 2.50 eV, where ε is 2.8 + 44i across c and −3.1 + 48i along c."]}, "run_times": {"this_property": ["r²SCAN single point with independent-particle optics (4 atoms, 1,008 k-points, 39 empty bands, k·p interpolation between the k-points): 11 min on 4 vCPUs (AMD EPYC)."]}}